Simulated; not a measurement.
{"formula": "Sc3PS2", "space_group": "P-3m1", "property": "Bader charges", "method": {"name": "r²SCAN, with Bader's analysis of the density", "program": "our DFT code", "known_error": "In our tests on over 100 crystals, our DFT code's and VASP's mean charges of an element differed by 0.01 e in the median, and by about 0.3 e at most, in perchlorates, where our DFT code's match a calculation with all the electrons."}, "notes": ["A Bader charge is not an oxidation state: in a salt it's usually smaller, and in an alloy it also counts how the atoms share the space.", "Our own script averages the atoms' charges, and gives any maximum of the density on a bond between two like atoms of a non-metal or metalloid to those atoms.", "Electrons between the atoms, as in an electride, count as an atom's unless the density has a maximum there."], "caution": "The crystal's structure or ground state is in some doubt; see the notes after the results.", "structure": {"cell": {"a": 3.711, "c": 9.098}, "sites": [["Sc", "1a", 0, 0, 0], ["Sc", "2d", "1/3", "2/3", 0.3386], ["P", "1b", 0, 0, 0.5], ["S", "2d", "1/3", "2/3", 0.8355]], "relaxed_in": "r²SCAN", "starting_structure": "a calculated one from the Open Quantum Materials Database"}, "values": {"mean_charges_e": {"Sc": 1.66, "P": -1.86, "S": -1.57}, "mean_basin_volumes_Å3": {"Sc": 10.7, "P": 26.3, "S": 25.1}}, "ground_state": {"method": "r²SCAN", "program": "our DFT code", "energy_above_hull_meV_per_atom": 14, "magnetic_order": "none"}, "notes_on_the_results": {"notes": ["The remaining notes are on the crystal's structure and ground state.", "The crystal lies 14 meV per atom above another structure of this formula, one from Alexandria in space group Immm."]}, "run_times": {"this_property": ["Our DFT code, r²SCAN single point with Bader charges (6 atoms, 882 k-points): 15 s on 4 vCPUs (AMD EPYC)."]}}